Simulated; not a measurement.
{"formula": "Rb2CaZnF6", "space_group": "Fm-3m", "property": "Bader charges", "method": {"name": "r²SCAN, with Bader's analysis of the density", "program": "our DFT code", "known_error": "In our tests on over 100 crystals, our DFT code's and VASP's mean charges of an element differed by 0.01 e in the median, and by about 0.3 e at most, in perchlorates, where our DFT code's match a calculation with all the electrons."}, "notes": ["A Bader charge is not an oxidation state: in a salt it's usually smaller, and in an alloy it also counts how the atoms share the space.", "Our own script averages the atoms' charges, and gives any maximum of the density on a bond between two like atoms of a non-metal or metalloid to those atoms.", "The remaining notes are on the crystal's structure and ground state.", "The gap of a halide in r²SCAN is typically 25 to 35% too narrow, by our tests."], "values": {"mean_charges_e": {"Rb": 0.9, "Ca": 1.66, "Zn": 1.51, "F": -0.83}, "mean_basin_volumes_Å3": {"Rb": 23.7, "Ca": 11.2, "Zn": 8.5, "F": 14.8}}, "structure": {"cell": {"a": 8.54}, "sites": [["Rb", "8c", 0.25, 0.25, 0.25], ["Ca", "4a", 0, 0, 0], ["Zn", "4b", 0.5, 0.5, 0.5], ["F", "24e", 0.2613, 0, 0]], "relaxed_in": "r²SCAN", "starting_structure": "a calculated one from the Alexandria database"}, "ground_state": {"method": "r²SCAN", "program": "our DFT code", "energy_above_hull_meV_per_atom": 0, "magnetic_order": "none"}, "run_times": {"this_property": ["Our DFT code, r²SCAN single point with Bader charges (10 atoms, 6×6×6 k-mesh): 9 s on 4 vCPUs (Intel Xeon)."]}}